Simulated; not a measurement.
{"formula": "U2(PO4)3", "space_group": "Cc", "property": "band gap", "method": {"name": "HSE06, without phonons or spin–orbit coupling", "program": "dft", "known_error": "We have no test on such magnets, and in our tests on four magnetic dioxides of actinides HSE06 missed the measured gap by 0.3 eV on average."}, "notes": ["HSE06 with spin–orbit coupling isn't set up here for magnets.", "Spin–orbit coupling, which is left out, splits a partly filled f shell, and may change this gap markedly.", "The remaining notes are on the crystal's structure and ground state.", "The crystal's structure is within 0.1 Å of space group R3c.", "The ground state's moments on uranium are the spins alone, without the orbital moments that spin–orbit coupling brings. The real moments on uranium, and their order, may be quite different, or they may vanish.", "The ground state's two gaps alone don't show whether spin–orbit coupling has inverted the bands.", "r²SCAN+U can choose the wrong magnetic order, or give one to a crystal that really has none.", "With a U, an order of the f orbitals can distort a crystal far more than it really does."], "caution": "The crystal's structure or ground state is in some doubt; see the notes after the results.", "structure": {"cell": {"a": 16.149, "b": 9.263, "c": 9.582, "beta": 124.45}, "sites": [["U", "4a", 0, 0.2494, 0], ["U", "4a", 0.2158, 0.2496, 0.6454], ["P", "4a", 0.116, 0.0333, 0.8278], ["P", "4a", 0.2479, 0.4018, 0.3313], ["P", "4a", 0.4653, 0.1184, 0.8269], ["O", "4a", 0.0482, 0.0591, 0.1725], ["O", "4a", 0.0549, 0.1345, 0.8604], ["O", "4a", 0.0598, 0.3098, 0.483], ["O", "4a", 0.1564, 0.3324, 0.178], ["O", "4a", 0.1832, 0.0656, 0.4845], ["O", "4a", 0.1876, 0.1219, 0.8016], ["O", "4a", 0.2443, 0.4326, 0.8047], ["O", "4a", 0.2458, 0.3758, 0.4899], ["O", "4a", 0.344, 0.3416, 0.361], ["O", "4a", 0.3721, 0.1907, 0.8051], ["O", "4a", 0.4644, 0.1452, 0.6698], ["O", "4a", 0.4648, 0.0421, 0.3578]], "relaxed_in": "r²SCAN+U (U = 1 eV on uranium)", "starting_structure": "a guess, made by putting other elements into another crystal's structure, and relaxing or resizing it with learned potentials"}, "values": {"band_gap_eV": 1.79, "gap_type": "direct", "valence_top_at": "Γ", "conduction_bottom_at": "Γ", "least_direct_gap_eV": 1.79, "band_gap_with_spin_orbit_eV": null, "sizes_of_the_largest_moments_within_atomic_spheres_μB": {"U": 1.68}}, "ground_state": {"method": "r²SCAN+U", "program": "dft", "energy_above_hull_meV_per_atom": 0, "band_gap_eV": 0.74, "band_gap_with_spin_orbit_eV": 0.36, "magnetic_order": "ferromagnetic", "kind_of_order_is_decided_in_this_method": false}, "notes_on_the_results": {"notes": ["Both edges belong to the majority spin.", "The remaining notes are on the crystal's structure and ground state.", "The crystal's relaxation began in space group R-3c with 34 atoms in the primitive cell, and didn't keep that symmetry.", "The magnetic order is undecided, since no other order was obtained on this structure."]}, "run_times": {"this_property": ["HSE06 single point with band energies (34 atoms, 16 k-points, bands at 3 k-points, spin-polarised): 14 min on 16 vCPUs (AMD EPYC).", "HSE06 single point with band energies (34 atoms, 16 k-points, bands at 3 k-points, spin-polarised): 6.1 min on 32 vCPUs (AMD EPYC).", "PBEsol+U single point, 2 runs (34 atoms, 9 k-points, spin-polarised): 21 s to 3.8 min each on 4 vCPUs (AMD EPYC).", "PBEsol+U search for the lowest filling of the orbitals (34 atoms, 9 k-points, spin-polarised, light settings): 5.1 min on 4 vCPUs (AMD EPYC).", "Together these used 7.6 vCPU-hours."]}}